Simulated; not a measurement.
{"material": "amorphous Si₆₂N₃₈ at 2.821 g/cm³", "nominal_atomic_percent": {"N": 38.0, "Si": 62.0}, "how_its_cells_were_made": "Learned potentials (NEPs) cooled 6 melts of about 100 atoms (starting temperature 3100 to 3500 K) at 5.4 to 25 K/ps, at the stated density. Of several coolings of each, the amorphous one of lowest energy was annealed by the learned potential PET-MAD. The amorphous ones were 6 from NEP89. VASP, in r²SCAN+rVV10 without spin, then relaxed each glass's atoms at 0 K. Springs hindered gas molecules from forming while it was hot. The density is an input. So fast a quench leaves far more dangling bonds than a real film has, and the composition may really crystallise or unmix.", "cell": "Number 5 of 6. One cell's values scatter about the glass's.", "atoms_in_the_cell": {"N": 38, "Si": 62}, "structure": {"method": "A learned potential's quench, last relaxed in r²SCAN+rVV10 by our DFT code.", "cubic_cell_side_angstrom": 11.02, "positions_angstrom": {"N": [[7.75, 4.4, 4.82], [1.03, 10.23, 10.74], [8.28, 9.45, 8.29], [2.8, 10.26, 4.53], [9.61, 8.69, 5.66], [9.91, 0.28, 9.32], [10.45, 4.77, 3.8], [6.93, 9.55, 5.88], [5.04, 0.82, 5.37], [2.29, 4.11, 3.86], [5.14, 3.05, 1.19], [8.36, 0.46, 3.71], [8.59, 2.93, 2.79], [8.02, 2.59, 0.19], [7.29, 7.08, 4.25], [10.59, 3.67, 1.2], [0.42, 8.04, 1.03], [0.08, 2.08, 7.64], [9.94, 2.41, 5.09], [9.27, 6.12, 6.32], [6.79, 5.35, 1.76], [8.95, 8.8, 0.03], [1.19, 5.79, 2.08], [1.59, 1.73, 5.24], [9.5, 9.2, 2.68], [9.31, 6.49, 1.93], [10.94, 10.77, 4.44], [4.61, 7.94, 4.92], [9.26, 0.22, 6.55], [0.67, 8.08, 3.86], [2.44, 3.29, 1.32], [4.06, 5.45, 2.08], [9.88, 0.8, 1.25], [0.95, 1.65, 10.71], [3.54, 1.63, 3.17], [1.05, 10.66, 7.06], [3.53, 0.76, 0.41], [2.97, 7.97, 2.54]], "Si": [[3.67, 8.9, 3.8], [10.41, 7.4, 6.49], [4.1, 7.12, 1.5], [3.28, 7.6, 10.4], [9.21, 3.67, 4.19], [7.58, 9.9, 0.37], [5.04, 8.96, 9.67], [6.18, 8.29, 1.44], [4.17, 0.27, 4.01], [8.7, 8.18, 9.41], [2.52, 4.71, 2.29], [7.78, 3.64, 7.83], [3.41, 5.47, 9.36], [10.75, 7.46, 8.85], [4.05, 5.26, 7.08], [0.99, 4.99, 4.57], [8.2, 10.94, 9.22], [5.8, 10.78, 6.52], [5.23, 2.03, 9.21], [8.5, 9.66, 6.59], [10.4, 9.15, 4.16], [1.46, 2.98, 8.24], [6.27, 8.5, 4.64], [3.6, 2.07, 1.53], [4.95, 3.98, 10.51], [2.54, 10.97, 8.03], [5.46, 4.47, 2.38], [7.32, 1.79, 3.2], [2.18, 0.44, 10.37], [8.85, 10.72, 2.2], [4.17, 9.42, 7.59], [1.33, 7.53, 2.37], [6.28, 3.51, 4.43], [6.64, 7.13, 9.42], [3.49, 2.05, 7.75], [7.72, 5.98, 5.56], [3.6, 7.44, 6.28], [1.03, 3.22, 0.35], [1.4, 11.02, 5.31], [5.13, 0.28, 10.74], [9.77, 8.09, 1.36], [10.59, 0.46, 7.71], [5.65, 9.96, 2.92], [6.35, 5.64, 7.5], [10.13, 5.28, 9.49], [10.54, 5.2, 2.13], [2.84, 2.62, 4.45], [6.7, 5.42, 11.0], [7.62, 6.7, 2.53], [8.2, 3.97, 10.1], [9.79, 4.74, 7.28], [9.35, 2.49, 1.35], [6.58, 1.83, 0.94], [10.77, 0.4, 10.82], [7.0, 1.4, 7.88], [1.11, 4.76, 6.83], [1.29, 4.68, 9.73], [1.33, 7.15, 5.24], [1.08, 8.52, 10.53], [4.66, 2.57, 5.82], [0.34, 2.72, 6.03], [9.59, 0.75, 4.91]]}}, "density": {"method": "It's an input.", "g_per_cm3": 2.82}, "pressure": {"method": "The static pressure at that density, in r²SCAN+rVV10 by our DFT code.", "known_error": "It was within 1.5 GPa of VASP's in 19 films. It depends on the quench, and isn't a prediction of a deposited film's stress.", "gpa": 1.9}, "thermal_conductivity": {"method": "Calculated by the harmonic theory of Allen and Feldman, in r²SCAN+rVV10 without spin, by our plane-wave PAW DFT code. That relaxed the cell's atoms again at its volume, to 0.003 eV/Å, and found its force constants by perturbation theory, at 500 eV and the k-point (¼, ¼, ¼). They were interpolated to 4×4×4 wavevectors, with the long-ranged forces of the Born charges. A mode's diffusivity sums its couplings to the others by the heat flux, and we gave that sum's delta function a Gaussian's standard deviation of 1.5 meV, which is four spacings of the lower half of the modes. The modes have Bose–Einstein statistics, and the structure is frozen at every temperature. Anharmonicity, the long free paths of sound waves, any electrons' heat and a film's interfaces are left out.", "known_error": "It failed its check, and can read far too low. For 17 films of silicon nitride, silicon and carbon at room temperature, it gave a median 0.7 of the measured value, and 0.4 to 1.0 for eight in ten. It told them apart no better than one constant does. Hydrogenated silicon came out at a third of the measured value, and a bulk diamond-like carbon at under a tenth. Three carbon films read 0.8 to 1.5 at room temperature, and 0.4 to 0.9 at 100 K.", "cautions": ["Some of these results are doubtful; see the notes after them."], "at_300_k_w_per_m_k": 1.0, "along_x_y_and_z_at_300_k_w_per_m_k": [1.02, 1.05, 0.934], "by_temperature_w_per_m_k": {"100 K": 0.458, "150 K": 0.681, "200 K": 0.831, "250 K": 0.933, "300 K": 1.0, "400 K": 1.09, "500 K": 1.14, "600 K": 1.17}, "notes_on_the_results": {"cautions": ["In this cell, halving or doubling the Gaussian changes the value at 100 K by 20%."]}}, "dielectric_response": {"method": "Perturbation theory in r²SCAN+rVV10 by our DFT code, on a shifted 2×2×2 mesh, with the ions' part from the harmonic modes at Γ. One soft mode can dominate that part in a cell.", "known_error": "These weren't checked against measurements, and defect levels in a quenched cell's gap can inflate them. In 16 cells the electronic constant was a median 7% above that of a method in VASP, and the static one 11%.", "electronic_dielectric_constant": 9.48, "static_dielectric_constant": 13.4, "mean_born_charges_e": {"N": -3.14, "Si": 1.93}}, "run_times": ["r²SCAN+rVV10 relaxation, perturbation theory with a field and Allen–Feldman sums in our DFT code (100 atoms): 639 s on 16 vCPUs (AMD EPYC)."]}